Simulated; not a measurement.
{"step": "cyclo[CH(SiH3)CHCHCHCH]* → cyclo[CH(SiH2)CHCHCHCH]* + H*", "face": "NiSi(111)", "about": "Part of a network of reactions for the thermal atomic layer deposition of NiSi on itself. The slab was cut from the crystal at rev-vdW-DF2's lattice (a = 5.156, b = 3.364, c = 5.600 Å), and is 8.2 Å thick, with its lowest 57% of atoms held and Ni and Si outermost. In rev-vdW-DF2 it had the lowest surface energy, by only 1 to 3%, of 39 endings of 9 low-index faces that aren't polar, each in its smallest cell, at chemical potentials midway between those of the film's equilibria with its two neighbouring solids. In rev-vdW-DF2's tests of this slab with Cl, CO and an adatom, a finer k-mesh than the energies' moved an energy of adsorption by up to 0.01 eV (0.8%), a wider cell (where the site was the same) by 0.009 eV (0.7%), and more held layers by 0.03 eV (2.3%), where the percentages are of those energies' mean size.", "method": "Plane-wave PAW DFT in our DFT code. rev-vdW-DF2 made the structures and vibrations, from starts that learned potentials proposed, and r²SCAN+rVV10, optB88-vdW and RPBE are single points on those structures. optB88-vdW is close kin to rev-vdW-DF2, so their agreement shows little, and RPBE has no dispersion, so it binds large fragments too weakly. A star marks what is adsorbed. Each fragment is alone in its cell on a clean face, where a film that grows is crowded and rough. Energies are electronic, with no zero-point energy unless they say so. The slab is Ni42Si48, with its lowest 51 atoms held, in a cell of 1.16 nm² by 25 Å, with a dipole correction. Its k-mesh is 2×2 shifted for structures and 3×3 shifted for energies, which are extrapolated from a Gaussian smearing of 0.2 eV. Each energy had a search for lower electronic states. rev-vdW-DF2's also tested for a magnet, and the other methods have spin only where it found one. Wavenumbers are with the slab held still, so by the reduced mass the stretch of a bond to one of its atoms is too low, by up to about half where that atom is much the lighter. Reactants and products are each at their lowest found, and apart, from runs that aren't among those timed here. For a metal complex that any cycle doses, a whole silane, H2, O2, O3 and N2O, that is only among the forms in which it lands from the gas. Free molecules and solids were relaxed in rev-vdW-DF2 too, in cells and meshes of their own, and each method has one cutoff for them and the slab. Atoms count as bonded within 1.22 times the sum of their covalent radii plus 0.1 Å, and hollows of different stacking aren't told apart.", "search": "The learned potential PET-MAD began 18 scans and 40 guesses with the bonds half made, and refined the lowest, which it also tried at 24 other places. Another learned potential climbed from 32 copies of the lowest tops. A second search began from a low pose of cyclo[CH(SiH3)CHCHCHCH]* that DFT had relaxed, and DFT also tried pulling that apart. DFT tried 2 of the lowest paths, and a lower one may exist. Moves between sites and conformers are taken to be faster than the step. One calculator jumped between all these structures, which is the likely cause of any warning on its trajectory's energy.", "known_errors": ["Against 15 barriers of small molecules on Ru, Rh, Ir and NiAl, derived from measurements (three are those of functionals that match molecular beams, one of them RPBE), the mean absolute error was 0.41 eV (46% of the mean size) in rev-vdW-DF2, 0.50 (55%) in r²SCAN+rVV10, 0.35 (39%) in optB88-vdW and 0.16 (18%) in RPBE. On average rev-vdW-DF2 put the 7 from the gas 0.56 eV (77%) too low, the 5 splittings on the surface 0.29 eV (31%) too low and the 3 recombinations 0.28 eV (22%) too high. In rev-vdW-DF2, 29 differences between them of over 0.2 eV (0.87 on average) were 58% off, and 86% had the right sign. So rev-vdW-DF2 missed our pass mark (0.2 eV and 25%, with differences under 50% off and 85% right in sign). RPBE met it. Trends between faces are barely tested. No measured case had a halogen, a precursor or a large ligand, or was on Mo or a silicide.", "A random 162 steps were searched again on PET-MAD alone, about three times as hard and from another seed. In rev-vdW-DF2 its top was over 0.1 eV lower (about 14% of a typical barrier) in 24, and that much higher in 11. Only 10 of the lower ones were converged saddles that lead to the products, and those were at most 0.5 eV lower.", "As a test of the program alone, VASP made r²SCAN+rVV10 single points on the same structures for 1099 steps of smaller fragments without spin. Its barriers differed from our DFT code's by a mean 0.004 eV (0.6% of their mean size), and by at most 0.03."], "outcome": "On the lowest proposed path DFT found no saddle, and its start relaxed straight to the products. The top is no stationary point: DFT relaxed it with its reacting coordinates held where PET-MAD's path was highest, and with springs on any other bond within the adsorbate that was about to part.", "top_above_the_reactants_eV": {"rev-vdW-DF2": 0.35, "r²SCAN+rVV10": 0.3, "optB88-vdW": 0.43, "RPBE": 0.57, "range": "0.27 eV, 65% of their mean size (0.13 eV without RPBE)"}, "top_above_the_free_molecule_eV": {"rev-vdW-DF2": -1.45, "r²SCAN+rVV10": -1.8, "optB88-vdW": -1.31, "RPBE": 0.04, "range": "1.84 eV, 160% of their mean size (0.49 eV without RPBE)", "signs": "differ, but only by RPBE's"}, "reaction_energy_eV": {"rev-vdW-DF2": -0.9, "r²SCAN+rVV10": -1.06, "optB88-vdW": -0.8, "RPBE": -0.63, "range": "0.43 eV, 51% of their mean size (0.26 eV without RPBE)", "signs": "agree"}, "rates": {"about": "By transition-state theory, at kT/h over the highest in free energy of the top and the two sides, with no tunnelling, diffusion or count of equivalent paths. Where two fragments meet, a constant is per site, and is to be multiplied by both coverages. The adsorbate's atoms vibrate harmonically on a rigid slab, with imaginary modes and those under 50 cm⁻¹ raised to that, which understates the entropy of what is loosely bound.", "°C": [200, 300, 400], "forward": {"rev-vdW-DF2_zero_point_change_to_the_top_eV": -0.05, "rev-vdW-DF2_prefactor_over_the_top_at_300_°C_per_s": "4.6e+12", "log10_rate_constant_per_s": {"rev-vdW-DF2": [9.4, 10.0, 10.4], "r²SCAN+rVV10": [9.9, 10.4, 10.8], "optB88-vdW": [8.6, 9.3, 9.9], "RPBE": [7.0, 8.1, 8.8], "range": [2.9, 2.3, 2.0], "range_without_RPBE": [1.3, 1.1, 0.9]}}, "backward": {"rev-vdW-DF2_zero_point_change_to_the_top_eV": -0.01, "rev-vdW-DF2_prefactor_over_the_top_at_300_°C_per_s": "2.6e+13", "log10_rate_constant_per_s": {"rev-vdW-DF2": [0.1, 2.5, 4.2], "r²SCAN+rVV10": [-1.1, 1.5, 3.3], "optB88-vdW": [0.4, 2.7, 4.4], "RPBE": [0.6, 2.9, 4.5], "range": [1.7, 1.4, 1.2], "range_without_RPBE": [1.5, 1.2, 1.1]}}, "from_the_gas": {"about": "Of an ideal gas that is trapped at every collision, and then either leaves or takes this step, on 15 sites a nm².", "collisions_per_site_and_s_at_10_Pa": [8200.0, 7500.0, 6900.0], "log10_chance_per_collision": {"rev-vdW-DF2": [0.0, 0.0, 0.0], "r²SCAN+rVV10": [0.0, 0.0, 0.0], "optB88-vdW": [0.0, 0.0, 0.0], "RPBE": [-6.9, -6.8, -6.7], "range": [6.9, 6.8, 6.7], "range_without_RPBE": [0.0, 0.0, 0.0]}}}, "in_rev-vdW-DF2": {"apart": {"cyclo[CH(SiH3)CHCHCHCH]*": "C to 1 Si (×3); C to 1 Ni", "H*": "H to 1 Si", "cyclo[CH(SiH2)CHCHCHCH]*": "Si to 1 Ni; C to 1 Si (×3); C to 1 Ni and 1 Si"}, "along_the_path": {"top": {"eV_against_the_top_on_the_structures_mesh": 0.0, "parting_Si1–H3_Å": 1.78, "bonded": "Si to 1 Ni; H to 1 Ni; C to 1 Si (×3)"}, "after": {"eV_against_the_top_on_the_structures_mesh": -0.09, "parting_Si1–H3_Å": 2.3, "bonded": "Si to 1 Ni; H to 1 Ni and 1 Si; C to 1 Si (×3)"}}, "at_the_top": {"bonds_to_the_slab_Å": {"Si1–Ni(s)": [2.31], "H3–Ni(s)": [1.52], "C7–Si(s)": [2.0], "C11–Si(s)": [2.41], "C13–Si(s)": [1.99]}, "own_bonds_Å": {"Si1–H2": 1.5, "Si1–H3": 1.78, "Si1–H4": 1.5, "Si1–C5": 1.88, "C5–C7": 1.56, "C7–C9": 1.48, "C9–C11": 1.38, "C5–C13": 1.55, "C11–C13": 1.5}, "bader_charge_e": -1.08, "bader_charges_e": {"Si1": 2.27, "C5": -0.62, "C7": -0.54, "C9": -0.07, "C11": -0.16, "C13": -0.54}, "work_function_eV": {"clean": 4.92, "with_it": 4.19}, "d_band_centre_of_the_bonded_atoms_when_clean_eV": -2.02, "largest_move_of_a_slab_atom_Å": 0.41, "wavenumbers_cm-1": "91i 84 109 125 211 260 311 344 379 427 469 561 593 628 718 747 767 780 806 854 906 925 927 965 990 1009 1022 1071 1136 1156 1210 1226 1295 1452 1750 2087 2124 2858 2974 2980 3101 3117", "structure_Å": "Si1 0.00 0.00 2.04; H2 1.08 0.74 2.79; H3 1.00 0.52 0.66; H4 0.02 -1.40 2.58; C5 -1.63 0.85 2.44; H6 -1.76 0.84 3.54; C7 -1.75 2.33 1.97; H8 -1.19 3.05 2.58; C9 -3.22 2.53 2.02; H10 -3.71 3.50 2.13; C11 -3.88 1.33 1.91; H12 -4.95 1.19 2.07; C13 -2.89 0.20 1.81; H14 -3.22 -0.72 2.32; Ni(s) -0.17 0.19 -0.26; Si(s) -1.12 2.59 0.09; Si(s) -4.32 2.01 -0.36; Si(s) -2.48 -0.30 -0.08"}}, "notes": ["cyclo[CH(SiH3)CHCHCHCH]* is taken as it lands from the gas, with no full bond from its Si to the slab. A form with one may be much lower, and may be the one in which it lands on another face."], "run_times": ["a search for a fragment's poses with the learned potential PET-MAD (104 atoms): 1,374 s on 16 vCPUs (AMD EPYC).", "a search for a step's saddles with the learned potential PET-MAD, 2 runs (104 atoms): 1,519 to 1,549 s each on 16 vCPUs (AMD EPYC, Intel Xeon).", "rev-vdW-DF2 search for a saddle and its ends in our DFT code, with the learned potential PET-MAD choosing the steps, 4 runs (104 atoms): 246 to 1,164 s each on 16 vCPUs (AMD EPYC, Intel Xeon).", "rev-vdW-DF2 relaxation of a slab in our DFT code (90 atoms): 40 s on 16 vCPUs (AMD EPYC).", "rev-vdW-DF2 single point on a slab in our DFT code, with a search for lower electronic states, 3 runs (90 to 104 atoms): 27 to 368 s each on 16 vCPUs (AMD EPYC).", "r²SCAN+rVV10 single point on a slab in our DFT code, with a search for lower electronic states, 2 runs (90 to 104 atoms): 126 to 203 s each on 16 vCPUs (AMD EPYC).", "optB88-vdW single point on a slab in our DFT code, with a search for lower electronic states, 2 runs (90 to 104 atoms): 44 to 82 s each on 16 vCPUs (AMD EPYC).", "RPBE single point on a slab in our DFT code, with a search for lower electronic states, 2 runs (90 to 104 atoms): 29 to 55 s each on 16 vCPUs (AMD EPYC).", "searches for saddles and their ends with a learned potential, and not DFT (104 atoms): 33 s on one shared H100.", "rev-vdW-DF2 force constants of an adsorbate by finite differences in our DFT code, 3 runs (104 atoms): 509 to 592 s each on 16 vCPUs (AMD EPYC)."]}